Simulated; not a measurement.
{"formula": "PrScO3", "space_group": "Pnma", "property": "relaxed structure and ground state", "method": {"name": "LAK", "program": "VASP 6.6.1", "in_general": "The crystal is relaxed with density functional theory in VASP, a plane-wave PAW code, using LAK, a meta-GGA functional, with spin. DFT starts from a learned potential's guess (PET-MAD or PET-OMat) where that lies near the starting structure, and from the starting structure too where the guess goes far. A few collinear magnetic orders are tried wherever a moment survives, and the relaxation keeps the starting symmetry unless such an order lowers it. All this is at 0 K, for perfectly ordered crystals, without zero-point energy, spin–orbit coupling, a Hubbard U or long-range dispersion forces. VASP gives the energies, forces and stresses, and our own optimiser moves the atoms and the cell, with the stress corrected for the finite cutoff.", "caveats": ["Holding 4f in the core can leave false steps in formation energy against La and Lu, which keep it in the valence. We haven't measured them in LAK. A frozen 4f shell overstates the lanthanides' contraction. In our r²SCAN tests against measured cells, insulators' volumes were typically 2% too large with Pr or Nd and 1 to 2% too small with Dy to Tm, against 0.5% too large with Y, La or Lu.", "Our PAW files hold the 4f electrons of Pr in the core, as those of a trivalent ion, so its 4f moments and levels are left out unless a method treats that shell by name."]}, "notes": ["Pr is calculated as trivalent, with its 4f electrons held in the core, so their moment and levels are left out.", "Holding 4f in the core can leave false steps in formation energy against La and Lu, which keep it in the valence. We haven't measured them in LAK. A frozen 4f shell overstates the lanthanides' contraction. In our r²SCAN tests against measured cells, insulators' volumes were typically 2% too large with Pr or Nd and 1 to 2% too small with Dy to Tm, against 0.5% too large with Y, La or Lu."], "values": {"volume_Å3_per_atom": 13.45, "density_g_per_cm3": 5.78, "formation_energy_eV_per_atom": -3.776, "band_gap_eV": 4.97, "least_direct_gap_eV": 4.97, "magnetic_order_without_4f_moments": "none"}, "structure": {"cell": {"a": 5.85, "b": 8.125, "c": 5.659}, "sites": [["Pr", "4c", 0.0513, 0.25, 0.4867], ["Sc", "4a", 0, 0, 0], ["O", "4c", 0.4627, 0.25, 0.6037], ["O", "8d", 0.2016, 0.5549, 0.7007]], "relaxed_in": "LAK", "starting_structure": "a measured one from the Crystallography Open Database", "before_relaxation": {"space_group": "Pnma", "cell": {"a": 5.78, "b": 8.025, "c": 5.608}, "sites": [["Pr", "4c", 0.0507, 0.25, 0.4879], ["Sc", "4a", 0, 0, 0], ["O", "4c", 0.4605, 0.25, 0.6052], ["O", "8d", 0.1992, 0.5555, 0.6977]]}}, "measured": ["Measured at 298 K: a = 5.780 Å, b = 8.025 Å and c = 5.608 Å (Gesing et al., Zeitschrift für Kristallographie - New Crystal Structures 224, 365, 2009; COD 8103032). The relaxed volume is 3.4% larger. In the measured cell, the relaxed fractional coordinates put every atom within 0.03 Å of its measured place."], "notes_on_the_results": {"notes": ["Relaxed PrScO₃: space group Pnma, 20 atoms in the primitive cell, 13.45 Å³ per atom, 5.78 g/cm³", "Neighbours: Pr has 8 O at 2.37 to 2.89 Å [1 more O at 3.38 Å]. Sc has 6 O (2 at 2.11 and 4 at 2.13 Å) [ScO₆ octahedron]. O1 has 2 Sc at 2.13 Å (146° apart) and 2 Pr at 2.37 and 2.50 Å. O2 has 2 Sc at 2.11 and 2.13 Å (147° apart) and 3 Pr (1 at 2.41, 1 at 2.69 and 1 at 2.89 Å). The shortest Pr–Sc distance is 3.32 Å and Pr–Pr 3.97 Å.", "Formation energy: −3.776 eV per atom, from double hcp Pr (space group P6_3/mmc, with weak antiferromagnetic 5d moments in LAK), hcp Sc (space group P6_3/mmc, ferromagnetic in LAK, unlike the real metal) and O₂ molecules.", "Magnetism: no moments survive from a start with parallel spins. Pr's 4f moment is left out, since its 4f electrons are held in the core.", "Band gap (LAK): 4.97 eV, direct, at Γ."]}, "run_times": {"this_calculation": ["VASP, LAK single point, 2 runs (20 atoms): 7.4 min (24 k-points, spin-polarised, light settings) and 8.6 min (72 k-points) on 4 vCPUs (AMD EPYC).", "The learned potential PET-OMat, finite-difference Hessian to precondition DFT's relaxation (20 atoms): 11 s on 4 vCPUs (AMD EPYC).", "VASP, LAK relaxation (20 atoms, 24 k-points, 4 steps): 4.3 min on 16 vCPUs (AMD EPYC).", "VASP, LAK single point with band energies (20 atoms, 36 k-points, bands at 76 k-points): 12 min on 16 vCPUs (AMD EPYC).", "Together these used 5.3 vCPU-hours."]}}